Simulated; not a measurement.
{"film": "amorphous Ga–Zn oxide (Ga:Zn = 1:2)", "defect": "an oxygen vacancy", "method": "Plane-wave PAW DFT in VASP 6.6.1, with the potentials In_d, Ga_d_GW, Zn, O and H, at 450 eV, in a periodic amorphous cell of about 72 metal atoms, made self-consistent at the one k-point (¼, ¼, ¼). Each run begins with a rough one in PBEsol, which in a charged cell gives a BRMIX warning, as it starts from neutral atoms. Every run is a single point at a structure that r²SCAN relaxed in our DFT code, in a cell that a learned potential had quenched. A defect's structure is a minimum from a search about one site. It needn't be the lowest there, nor its charge the stable one. The cell has one defect for about 100 O, and a uniform background cancels any charge. Its O are matched to the perfect film's by the least movement, which also names any vacant site, and a distance from the defect is from the nearest of that site and its H. r²SCAN and LAK are meta-GGAs, and HSE06 is a screened hybrid. A quadrupole coupling, as NMR sees it, is C_Q = eQV_zz/h, where V_zz is the largest principal value in size of the electric field gradient at the nucleus, with the atoms at rest and no spin. η is that tensor's asymmetry, from 0 to 1, and near 1 the sign of C_Q means little. Q is 2.85783 for ²H, −25.58 for ¹⁷O, 772 for ¹¹⁵In, 107 for ⁷¹Ga and 122 for ⁶⁷Zn, in mb (Pyykkö, Mol. Phys. 116, 1328, 2018), the last good to 8%. The cores are frozen, so their polarisation is left out. The atoms described are any H, any hydroxyl's O, the nearest metal to any H on metal and, where electrons are trapped, the nearby metal or pair of metals whose spheres gain most s electrons in r²SCAN. Beside an H, those must also match the metals that hold the electrons in our DFT code. If that leaves no O or no metal, the most changed one is added, which is that within 4 Å whose 1s level the defect moves most, up or down. In, Ga and Zn count as bonded to O within 2.65, 2.35 and 2.5 Å, and to H within 2.45, 2.2 and 2.25, and H to O within 1.3.", "film's_making": "The film is modelled by 7 cubic, periodic and stoichiometric cells of 156 atoms, with no surface and no hydrogen of their own. A learned potential cooled each from a melt, at 30 K/ps from 1,900 to 700 K, at no pressure. Most compositions were cooled more slowly, but those like this one then tend to crystallise. 1 more of this film's cells was dropped for beginning to crystallise. r²SCAN relaxed the cells to zero pressure, though a cube keeps a shear stress of about 1 GPa, and aged them: it put a vacancy (neutral, and +2) or a proton at each O, or a hydride beside each metal atom, relaxed, undid that and relaxed again, and kept any form that was over 0.04 eV lower with no O–O or metal–metal bond. A wider search can still find lower ones. A sputtered or ALD film isn't made so, and its structure may differ.", "known_errors": "Against PySCF's r²SCAN with all electrons in 11 small molecules, the gradients at In, Ga and Zn were on average 10 to 12% too small with the usual potentials, and 2 to 4% with semicore ones, which free the next s and p shells. With either they were about 4% too small at O, and 3% too large at H. In four cells of amorphous InGaZnO₄, semicore potentials raised In's by 10%, Ga's by 9% and Zn's by 4%. No value here is corrected for that. In five defects' cells with the usual potentials, a cutoff of 600 eV or four k-points moved an element's in r²SCAN by under 1% on average. No larger cell was tried, and no second code has repeated a film.", "lab_check": "Against seven measured couplings of Zn, Ga and O in crystalline oxides and hydroxides, r²SCAN's median miss was 20%, which misses our bar of 15%, LAK's 20% and HSE06's 18%. r²SCAN's were 20 to 26% too small at three Ga, 43% at the one Zn, and up to 17% too large at three O. With semicore potentials, which we tried afterwards, its median miss was 18%. We found none at In or H, or in a film.", "series": "Quadrupole couplings: oxygen vacancies in amorphous Ga–Zn oxide (Ga:Zn = 1:2)", "cell": {"name": "cell 2, site 95", "atoms_with_no_defect": "Ga24 Zn48 O84", "side_Å": 12.45, "film's_density_g/cm³": 5.14}, "charge": "0", "metals_about_the_vacant_site_in_the_perfect_film": "GaZn2", "atoms_within_4_Å_of_the_defect_or_described_below,_by_their_numbers_in_this_cell,_xyz_in_Å": "the vacant site: 0.00 0.00 0.00; Zn 69: -0.47 -1.23 -0.59; Ga 3: 0.90 -0.13 1.18; Zn 43: 0.90 1.87 -0.81; O 153: 1.81 1.76 0.91; O 95: 0.21 -1.17 -2.56; O 83: 2.35 -1.29 1.22; O 73: 0.69 0.27 3.00; O 148: -0.65 -2.06 2.22; O 72: -2.18 -2.18 -0.64; O 128: 0.45 1.77 -2.68; Ga 21: 1.40 0.23 -2.92; O 89: -1.25 2.16 2.11; O 124: 2.75 0.80 -1.70; O 131: -0.18 3.39 -0.28; Ga 11: -1.76 2.94 0.55; O 92: -2.98 1.85 -0.29; O 147: 2.73 -2.13 -1.45; Zn 40: 2.32 -2.94 0.22; O 112: 0.47 -3.75 0.12; O 97: -2.80 0.13 -2.64; Ga 10: 0.14 1.97 3.31; Zn 56: -2.45 -1.55 2.61", "nuclei": [{"nucleus": "¹⁷O of atom 112", "is": "the most changed O within 4 Å", "neighbours_(and_how_many_O_each_metal_has)": "Ga at 1.86 Å (4 O), Ga at 1.88 Å (4 O), Zn at 2.02 Å (4 O)", "from_the_defect_Å": 3.78, "in_the_perfect_film": "Ga at 1.89 Å (4 O), Ga at 1.92 Å (4 O), Zn at 2.07 Å (4 O), Zn at 2.25 Å (4 O)", "moved_from_there_Å": 0.19, "in_the_perfect_film_in_r²SCAN": {"C_Q_MHz": -3.34, "η": 0.95}, "C_Q_MHz": {"r²SCAN": -4.34, "LAK": -4.16, "HSE06": -4.49}, "η": {"r²SCAN": 0.97, "LAK": 0.95, "HSE06": 0.97}}, {"nucleus": "⁶⁷Zn of atom 69", "is": "a metal with a share of the trapped electrons", "neighbours": "O at 1.95 and 2.09 Å; nearest metal Ga at 2.49 Å", "from_the_defect_Å": 1.45, "in_the_perfect_film": "O at 1.90, 1.92, 2.06 and 2.25 Å; nearest metal Ga at 3.15 Å", "moved_from_there_Å": 0.48, "s_electrons_gained_in_r²SCAN": 0.1, "in_the_perfect_film_in_r²SCAN": {"C_Q_MHz": -26.2, "η": 0.87}, "C_Q_MHz": {"r²SCAN": 37.7, "LAK": 38.6, "HSE06": 38.3}, "η": {"r²SCAN": 0.62, "LAK": 0.63, "HSE06": 0.66}}, {"nucleus": "⁷¹Ga of atom 3", "is": "a metal with a share of the trapped electrons", "neighbours": "O at 1.86, 1.88 and 2.12 Å; nearest metal Zn at 2.49 Å", "from_the_defect_Å": 1.48, "in_the_perfect_film": "O at 1.81, 1.82, 1.84 and 1.99 Å; nearest metal Zn at 2.79 Å", "moved_from_there_Å": 0.35, "s_electrons_gained_in_r²SCAN": 0.1, "in_the_perfect_film_in_r²SCAN": {"C_Q_MHz": 27.8, "η": 0.47}, "C_Q_MHz": {"r²SCAN": 29.8, "LAK": 30.7, "HSE06": 31.0}, "η": {"r²SCAN": 0.75, "LAK": 0.78, "HSE06": 0.76}}], "other_atoms_within_4_Å": {"columns": "the atom (and its neighbours), its distance from the defect in Å, C_Q in MHz in the perfect film in r²SCAN, the same here in r²SCAN, LAK and HSE06, and η here in r²SCAN", "rows": ["Zn 43 (4 O, was 5 O) 2.23 22.9 47.2 47.8 47.4 0.41", "O 153 (GaZn3) 2.68 2.76 2.50 2.38 2.49 0.37", "O 95 (GaZn3) 2.82 -2.43 -2.11 -2.07 -2.23 0.36", "O 83 (GaZn2) 2.94 4.44 -4.01 -3.83 -4.14 0.96", "O 73 (Ga2Zn) 3.09 3.94 4.00 3.71 4.21 0.70", "O 148 (GaZn2) 3.09 -2.97 -3.01 -2.88 -3.16 0.85", "O 72 (GaZn2) 3.15 5.16 5.22 4.86 5.45 0.11", "O 128 (GaZn2) 3.24 4.60 4.57 4.24 4.77 0.31", "Ga 21 (4 O) 3.25 22.8 23.1 23.2 23.9 0.67", "O 89 (Ga2Zn) 3.27 5.07 4.89 4.56 5.06 0.93", "O 124 (Ga2Zn2) 3.33 3.75 3.68 3.52 3.80 0.36", "O 131 (GaZn3) 3.41 2.23 2.61 2.50 2.70 0.87", "Ga 11 (4 O) 3.46 -10.9 -9.9 -9.9 -10.4 0.74", "O 92 (Ga2Zn) 3.52 5.82 5.51 5.04 5.73 0.29", "O 147 (GaZn2) 3.75 5.68 5.76 5.43 5.90 0.71", "Zn 40 (4 O) 3.75 21.9 -19.3 -19.5 -19.9 0.90", "O 97 (Ga2Zn) 3.85 5.77 5.54 5.22 5.75 0.51", "Ga 10 (4 O) 3.85 19.9 21.3 21.4 22.1 0.25", "Zn 56 (4 O) 3.90 29.5 30.3 30.9 30.8 0.52"]}, "run_times": ["r²SCAN ground state, with core levels and field gradients, in VASP, 2 runs (155 to 156 atoms): 463 to 499 s each on 16 vCPUs (AMD EPYC, Intel Xeon).", "LAK ground state, with core levels and field gradients, in VASP (155 atoms): 660 s on 16 vCPUs (AMD EPYC).", "HSE06 ground state, with core levels and field gradients, in VASP (155 atoms): 2,683 s on 16 vCPUs (Intel Xeon)."]}